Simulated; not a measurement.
{"formula": "Y2Mo4O15", "space_group": "P2_1/c", "property": "the band gap in the modified Becke–Johnson potential, a semilocal stand-in for a hybrid", "method": {"name": "the mBJ potential, starting from the crystal as relaxed in r²SCAN", "program": "VASP 6.6.1", "run_in": "mBJ", "in_general": "Tran and Blaha's potential (2009) is made for gaps. It is self-consistent on the ground state's structure and magnetic order, without spin–orbit coupling. In our tests against measured gaps, it erred by 0.2 eV without bias for 29 common s–p semiconductors, where r²SCAN was 0.55 too low. mBJ averaged 0.7 too low for wide-gap insulators, 0.4 for empty d shells and 1.3 for copper(I). Open d shells can be far off. VASP gives the potential and its levels, and our own scripts find the band edges.", "caveats": ["The authors of mBJ fitted its two parameters to the measured band gaps of 23 solids, and this crystal may have been among them."]}, "values": {"band_gap_in_mBJ_in_eV": 3.97, "excess_of_the_least_direct_gap_over_the_band_gap_in_mBJ_in_eV": 0.05}, "structure": {"cell": {"a": 6.818, "b": 9.605, "c": 10.587, "beta": 105.27}, "sites": [["Y", "4e", 0.2892, 0.0231, 0.7246], ["Mo", "4e", 0.1196, 0.0962, 0.1551], ["Mo", "4e", 0.4195, 0.7435, 0.9893], ["O", "2a", 0, 0, 0], ["O", "4e", 0.0523, 0.0292, 0.2914], ["O", "4e", 0.1108, 0.2227, 0.6461], ["O", "4e", 0.2557, 0.6352, 0.3843], ["O", "4e", 0.2814, 0.6529, 0.0821], ["O", "4e", 0.3767, 0.0567, 0.1812], ["O", "4e", 0.3802, 0.168, 0.9006], ["O", "4e", 0.4791, 0.1266, 0.6039]], "relaxed_in": "r²SCAN", "starting_structure": "a measured one from the Crystallography Open Database"}, "notes_on_the_results": {"notes": ["Band gap in mBJ, by VASP, on the structure that r²SCAN gave: 3.97 eV, indirect, from the zone-boundary point k = (0.5, 0, 0) to Γ. The least direct gap is 4.01 eV, at the zone-boundary point k = (0.5, 0, 0). Here k is in the reciprocal axes of the conventional cell.", "The potential's strength c, which follows from the cell's mean of |∇ρ|/ρ, is 1.46. Becke and Johnson's own potential has c = 1.", "Band gap in r²SCAN itself, by our DFT code in the ground state: 3.76 eV, indirect, from the zone-boundary point k = (0.5, 0, 0) to Γ."]}, "run_times": {"this_calculation": ["VASP, mBJ ground state and band-edge search (42 atoms, 20 k-points): 45 min on 16 vCPUs (AMD EPYC)."]}}